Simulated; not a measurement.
{"material": "amorphous Ti₆₆N₃₄", "family": "amorphous metals", "design": {"base": "Ti", "second": "N", "second_percent": 34, "third": null, "third_percent": 0, "fourth": null, "fourth_percent": 0}, "nominal_atomic_percent": {"N": 34.0, "Ti": 66.0}, "method": "One cell of this glass, which learned potentials quenched from the melt and DFT then relaxed. One cell's values scatter about the glass's. Where there is nitrogen, springs keep its atoms from pairing while a cell is hot, so a real melt might lose that nitrogen as gas. So fast a quench leaves more disorder than a real glass has, and the composition may really crystallise or unmix. VASP then calculated the cells in r²SCAN at one k-point, without spin. A cell counts as relaxed if no force is over 0.15 eV/Å. For the moduli, our DFT code relaxed the atoms of this cell further, to a tolerance of 0.01 eV/Å, in r²SCAN at one k-point, at VASP's volume and with spin treated as in VASP. No atom moved by more than 0.06 Å. Our DFT code then relaxed the atoms again under each of six strains, at ±1%. A cell gives no moduli if an atom then moves by over 0.15 Å. One k-point is coarse for a metal, so a finer mesh could move the moduli either way. The moduli are Voigt's averages, an upper bound. Neighbours are counted within the mean of their solid-angle shells (but within 0.4 Å of the sum of their covalent radii for a pair with N), and their means are over the atoms. The mean bond length averages each kind of bond's median. The formation energy is from the elements' crystals and molecules, whose runs had their own cutoff and k-meshes, with no correction.", "check_against_measurements": {"summary": "Against measurements on amorphous metals, this method's mean error, and its root-mean-square error in a change, were: density 3% high and 9% (31 cases); Young's modulus 9% low and 17% (58 cases, and 2 with no value). Over amorphous materials of all sorts, they were 1% high and 2% for 50 bond lengths, and 1% high and 13% for 53 coordination numbers. No formation energy or thermal conductivity was compared. Magnetisations were compared almost only for alloys rich in Fe, Co and Ni. The spins start parallel, so a dilute alloy can keep a moment here and really be no ferromagnet, as Co₄₅Y₅₅ did, with 0.12 T. Moduli for which DFT relaxed the atoms under strain, as here, weren't compared with measurements. In those that were, a learned potential proposed how the atoms shift, which relaxes them less fully, and so gives stiffer values. So this record's method is probably further below measured moduli, on average, than that comparison shows.", "properties": {"density": {"bar": "missed, with an error in a change of 9%, against a bar of 5.5% and 80% for predicting no change", "least_change_taken_as_resolved": "10%"}, "Young's modulus": {"bar": "unchecked", "least_change_taken_as_resolved": "22%"}}}, "atoms_in_the_cell": {"N": 34, "Ti": 66}, "density_g_per_cm3": 4.766, "youngs_modulus_gpa": 175.57, "mean_coordination": 10.48, "mean_bond_length_angstrom": 2.618, "formation_energy_ev_per_atom": -1.141, "bulk_modulus_gpa": 153.382, "shear_modulus_gpa": 67.051, "failures": [], "structure_from_the_learned_potential": {"cubic_cell_side_angstrom": 10.837, "positions_angstrom": {"N": [[10.405, 9.785, 0.246], [1.701, 8.585, 9.423], [6.026, 9.358, 3.425], [10.576, 10.483, 8.273], [9.568, 2.597, 2.01], [9.414, 0.134, 3.682], [5.361, 9.535, 10.314], [0.93, 1.246, 0.502], [6.557, 3.656, 8.483], [8.752, 8.091, 3.154], [1.091, 9.598, 4.764], [2.942, 4.18, 5.948], [0.786, 5.468, 3.729], [3.162, 7.744, 5.777], [0.607, 4.929, 10.683], [5.95, 1.379, 0.653], [8.472, 7.254, 8.728], [7.534, 8.815, 0.839], [3.823, 9.649, 7.808], [8.363, 1.099, 9.974], [5.371, 4.425, 4.852], [4.832, 4.496, 10.56], [7.607, 6.742, 6.19], [9.449, 6.167, 1.495], [0.141, 6.578, 8.644], [3.468, 2.315, 0.183], [3.486, 2.631, 8.02], [8.803, 1.838, 7.143], [2.156, 2.05, 3.968], [10.773, 2.566, 9.163], [4.247, 7.091, 2.354], [7.486, 5.842, 3.425], [7.139, 10.543, 6.92], [0.323, 2.848, 5.679]], "Ti": [[10.755, 1.512, 7.354], [6.855, 7.842, 9.864], [0.493, 0.833, 4.564], [4.295, 8.258, 4.006], [7.152, 7.755, 4.439], [8.655, 0.239, 5.594], [1.833, 10.262, 8.397], [7.665, 6.994, 1.672], [4.926, 2.722, 9.471], [5.596, 0.492, 2.581], [2.226, 2.354, 6.267], [7.377, 5.584, 7.934], [2.732, 9.698, 5.928], [8.481, 4.397, 2.207], [0.429, 4.476, 8.694], [2.68, 4.259, 0.078], [3.784, 8.54, 9.624], [4.259, 0.356, 0.217], [10.35, 0.594, 1.877], [9.263, 3.28, 5.774], [1.547, 10.002, 0.238], [9.473, 6.016, 10.188], [10.188, 9.187, 3.916], [8.485, 1.874, 3.51], [2.269, 9.971, 3.016], [4.095, 0.854, 7.369], [2.045, 1.996, 9.545], [10.743, 3.108, 0.416], [7.815, 8.471, 7.171], [6.024, 10.278, 5.27], [4.638, 6.248, 0.627], [6.872, 4.638, 10.514], [1.54, 6.734, 10.197], [3.753, 0.919, 4.508], [0.442, 5.621, 1.688], [9.649, 6.251, 3.748], [10.369, 8.572, 9.224], [10.377, 0.664, 10.011], [2.444, 7.841, 1.782], [2.797, 4.537, 7.983], [8.671, 2.902, 8.963], [1.47, 7.467, 4.593], [4.738, 5.746, 8.835], [6.065, 2.459, 4.508], [5.513, 5.622, 3.164], [7.854, 2.091, 0.81], [7.062, 10.572, 10.806], [10.74, 9.48, 6.521], [1.031, 4.84, 5.633], [8.536, 0.079, 8.274], [3.603, 3.542, 4.064], [5.805, 10.085, 8.378], [1.816, 7.313, 7.535], [2.273, 1.829, 1.844], [6.798, 1.846, 7.125], [2.752, 5.549, 2.901], [9.831, 6.533, 7.028], [4.881, 7.971, 6.937], [4.945, 3.654, 6.758], [10.095, 8.252, 1.364], [5.043, 3.142, 1.392], [5.414, 8.732, 1.47], [3.888, 5.882, 5.563], [7.853, 9.842, 2.641], [0.307, 3.329, 3.384], [7.253, 5.059, 5.198]]}}, "structure_relaxed_by_dft": {"cubic_cell_side_angstrom": 10.82, "positions_angstrom": {"N": [[10.324, 9.807, 0.264], [1.668, 8.592, 9.497], [6.002, 9.326, 3.415], [10.524, 10.478, 8.264], [9.518, 2.576, 1.971], [9.368, 0.106, 3.65], [5.337, 9.526, 10.297], [0.885, 1.297, 0.482], [6.503, 3.721, 8.47], [8.727, 8.039, 3.131], [1.076, 9.582, 4.752], [2.935, 4.165, 5.862], [0.844, 5.417, 3.739], [3.15, 7.708, 5.741], [0.594, 4.935, 10.656], [5.877, 1.398, 0.664], [8.532, 7.268, 8.736], [7.456, 8.802, 0.832], [3.711, 9.472, 7.818], [8.329, 1.149, 10.009], [5.395, 4.393, 4.834], [4.865, 4.486, 10.577], [7.68, 6.742, 6.205], [9.471, 6.124, 1.52], [0.201, 6.584, 8.611], [3.443, 2.382, 0.163], [3.477, 2.617, 7.96], [8.775, 1.833, 7.163], [2.17, 1.977, 3.887], [10.724, 2.575, 9.145], [4.259, 7.078, 2.354], [7.512, 5.831, 3.474], [7.108, 10.536, 6.917], [0.328, 2.8, 5.599]], "Ti": [[10.737, 1.537, 7.343], [6.872, 7.82, 9.849], [0.433, 0.847, 4.568], [4.274, 8.255, 3.988], [7.143, 7.716, 4.447], [8.622, 0.223, 5.575], [1.791, 10.209, 8.399], [7.694, 6.983, 1.654], [4.907, 2.732, 9.438], [5.614, 0.469, 2.564], [2.242, 2.332, 6.246], [7.406, 5.605, 7.949], [2.727, 9.662, 5.898], [8.492, 4.402, 2.277], [0.424, 4.476, 8.686], [2.707, 4.331, 0.007], [3.763, 8.504, 9.648], [4.201, 0.366, 0.208], [10.308, 0.561, 1.874], [9.221, 3.22, 5.745], [1.538, 10.078, 0.296], [9.461, 6.038, 10.183], [10.143, 9.149, 3.925], [8.495, 1.857, 3.493], [2.233, 10.023, 3.032], [4.008, 0.791, 7.447], [2.037, 1.998, 9.528], [10.673, 3.136, 0.406], [7.889, 8.479, 7.144], [6.007, 10.26, 5.264], [4.665, 6.24, 0.632], [6.907, 4.612, 10.531], [1.49, 6.757, 10.192], [3.805, 0.93, 4.537], [0.495, 5.575, 1.7], [9.678, 6.232, 3.754], [10.325, 8.592, 9.242], [10.327, 0.676, 9.979], [2.493, 7.854, 1.684], [2.822, 4.521, 7.939], [8.604, 2.948, 8.934], [1.451, 7.463, 4.564], [4.849, 5.64, 8.822], [6.094, 2.442, 4.471], [5.544, 5.608, 3.178], [7.766, 2.162, 0.838], [6.995, 10.598, 10.794], [10.721, 9.483, 6.503], [1.007, 4.788, 5.649], [8.481, 0.091, 8.292], [3.642, 3.496, 4.006], [5.782, 9.989, 8.352], [1.844, 7.303, 7.5], [2.265, 1.871, 1.795], [6.766, 1.849, 7.092], [2.811, 5.604, 2.927], [9.837, 6.535, 7.018], [4.866, 7.947, 6.929], [4.964, 3.629, 6.723], [10.22, 8.225, 1.403], [5.027, 3.157, 1.357], [5.351, 8.731, 1.436], [3.933, 5.862, 5.579], [7.818, 9.79, 2.619], [0.306, 3.297, 3.373], [7.257, 5.036, 5.23]]}}, "run_times": ["tight r²SCAN relaxation in our DFT code, 4 runs (100 atoms): 22 to 45 s each on 16 vCPUs (AMD EPYC, Intel Xeon).", "r²SCAN relaxations in our DFT code at a strain of each sign, 14 runs (100 atoms): 46 to 102 s each on 16 vCPUs (AMD EPYC, Intel Xeon)."]}